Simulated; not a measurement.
{"formula": "MnBrF", "space_group": "P2_1/m", "property": "band gap", "method": {"name": "HSE06, without phonons or spin–orbit coupling", "program": "dft", "known_error": "We have no test on such salts of divalent manganese, and in our tests on ten ionic halides without moments, to which it gave 4 to 6 eV, HSE06 was 1.1 to 2.6 eV narrower than the measured band gap."}, "notes": ["Whether the gap is direct is judged in the zone of the magnetic cell, which is twice as large as the crystal's primitive cell and folds its bands.", "Excitations within a partly filled d shell can absorb light far below this gap.", "The remaining notes are on the crystal's structure and ground state.", "r²SCAN+U+rVV10 can choose the wrong magnetic order, or give one to a crystal that really has none."], "values": {"band_gap_eV": 4.55, "gap_type": "indirect, but nearly direct", "least_direct_gap_eV": 4.57, "sizes_of_the_largest_moments_within_atomic_spheres_μB": {"Mn": 4.21}}, "structure": {"cell": {"a": 5.931, "b": 3.627, "c": 6.157, "beta": 111}, "sites": [["Mn", "2e", 0.2357, 0.25, 0.4943], ["Br", "2e", 0.6827, 0.25, 0.7953], ["F", "2e", 0.8545, 0.25, 0.3674]], "relaxed_in": "r²SCAN+U+rVV10 (U = 1.7 eV on Mn)", "starting_structure": "a calculated one from the Alexandria database"}, "ground_state": {"method": "r²SCAN+U+rVV10", "program": "dft", "energy_above_hull_meV_per_atom": 55, "band_gap_eV": 3.73, "magnetic_order": "antiferromagnetic"}, "run_times": {"this_property": ["HSE06 single point with band energies (12 atoms, 30 k-points, bands at 8 k-points, spin-polarised): 41 s on 16 vCPUs (AMD EPYC)."]}}